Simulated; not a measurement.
{"formula": "La8PtGe5", "space_group": "I-4", "property": "orbital make-up of the electronic states", "method": {"name": "r²SCAN, with Löwdin's projections of the states", "program": "our DFT code", "known_error": "In our tests on 61 crystals, our DFT code and VASP agreed within 0.05 eV on a centre and 1 point on a share nine times in ten, but another choice of orbitals often changes a share by 10 to 60% of itself, and typically moves a centre by 0.1 eV, or by 0.3 for an early metal's d and 0.7 for a metal's p."}, "notes": ["Our DFT code projects the states on free atoms' orbitals, made orthogonal by Löwdin's method, and our own script averages over energy, so counts and shares are approximate.", "A shell's centre is the mean energy of the middle 80% of its filled states, over all its element's atoms, and its marks are the means around their 10% and 90% points. Its count includes its share of the bonds, so a formally empty shell has one too.", "Energies are from the Fermi level, and states are counted down to −12 eV, or −17 for La 5d, Ge 4s and Ge 4p. A shell may have gaps between its marks, so its centre is a mean and needn't be a level. Weight in a distant band can pull a mark far out, and the centre too.", "Densities of states are of both spins, and are converged to about 5%, except beside narrow peaks and in dips. Those at the Fermi level are averaged over about 0.1 eV, so beside a steep edge they take in its tail.", "The rest of the states lies in shells that aren't named, such as most elements' outer s, or in no orbital, as between the atoms. Most metals' empty p shells aren't projected on, so their neighbours' counts and shares take in part of that weight.", "The d shell of La is wide enough to take in part of the neighbours' states, so its weight in the filled states and at the Fermi level can be too high.", "The f shell of La is empty in the free atom, so its count is mixed in from other states, and its weight in the filled states and at the Fermi level depends much on the projection.", "These states are calculated without spin–orbit coupling, which would split Pt 5d."], "values": {"filled_shells": {"La 5d": {"electrons_per_atom": 2.0, "centre_eV": -1.89, "lower_mark_eV": -6.1, "upper_mark_eV": -0.5}, "La 4f": {"electrons_per_atom": 0.2, "centre_eV": -1.34, "lower_mark_eV": -4.3, "upper_mark_eV": -0.4}, "Pt 5d": {"electrons_per_atom": 8.9, "centre_eV": -3.53, "lower_mark_eV": -3.8, "upper_mark_eV": -3.0}, "Ge 4s": {"electrons_per_atom": 1.4, "centre_eV": -7.62, "lower_mark_eV": -7.9, "upper_mark_eV": -7.1}, "Ge 4p": {"electrons_per_atom": 3.0, "centre_eV": -1.43, "lower_mark_eV": -2.5, "upper_mark_eV": -0.6}}, "states_at_the_fermi_level_per_eV_per_atom": 0.28, "mean_states_per_eV_per_atom_in_ranges_from_the_fermi_level": {"−1.5 to 0 eV": 0.88, "−0.3 to 0 eV": 0.43, "0 to 0.3 eV": 0.55, "0 to 1.5 eV": 0.87}, "shares_at_the_fermi_level_percent": {"La 5d": 73, "Ge 4p": 10, "La 4f": 6, "Pt 5d": 1, "Ge 4s": 1, "the rest": 10}, "states_at_the_fermi_level_per_eV_per_atom_of_its_element": {"La 5d": 0.36, "La 4f": 0.028, "Pt 5d": 0.034, "Ge 4s": 0.005, "Ge 4p": 0.077}}, "structure": {"cell": {"a": 9.261, "c": 9.547}, "sites": [["La", "8g", 0.0655, 0.3058, 0.9417], ["La", "8g", 0.0674, 0.1842, 0.3161], ["Pt", "2a", 0, 0, 0], ["Ge", "2c", 0, 0.5, 0.25], ["Ge", "8g", 0.1211, 0.252, 0.6252]], "relaxed_in": "r²SCAN", "starting_structure": "a calculated one from the Alexandria database"}, "ground_state": {"method": "r²SCAN", "program": "our DFT code", "energy_above_hull_meV_per_atom": 29, "magnetic_order": "none"}, "notes_on_the_results": {"notes": ["Within 1.5 eV of the Fermi level the density of states, per eV and atom and averaged over about 0.1 eV, is highest (1.44) at −1.40 eV. It stays above half of that from −1.78 to −0.53 eV, which reaches beyond those 1.5 eV. Within 1.5 eV of the Fermi level it is lowest (0.27) at −0.35 eV."]}, "run_times": {"this_property": ["Our DFT code, r²SCAN single point with density of states (14 atoms, 6×6×6 k-mesh, 10×10×10 k-mesh for the density of states): 1.8 min on 16 vCPUs (AMD EPYC)."]}}